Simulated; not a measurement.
{"fragment": "SiBrCH3", "formula": "SiCH3Br", "face": "NbSi₂(10-12)", "about": "Part of a network of reactions for the thermal atomic layer deposition of NbSi2 on itself. The slab was cut from the crystal at rev-vdW-DF2's lattice (a = 4.810, c = 6.607 Å), and is 7.6 Å thick, with its lowest 52% of atoms held and Si outermost. In rev-vdW-DF2 it had the lowest surface energy, by only 1 to 3%, of 24 endings of 6 low-index faces that aren't polar, each in its smallest cell, at chemical potentials midway between those of the film's equilibria with its two neighbouring solids. In rev-vdW-DF2's tests of this slab with Cl, CO and an adatom, a finer k-mesh than the energies' moved an energy of adsorption by up to 0.006 eV (0.5%), a wider cell (where the site was the same) by 0.01 eV (1.0%), and more held layers by 0.03 eV (2.5%), where the percentages are of those energies' mean size.", "method": "Plane-wave PAW DFT. rev-vdW-DF2 made the structures and vibrations, from starts that learned potentials proposed, and r²SCAN+rVV10, optB88-vdW and RPBE are single points on those structures. optB88-vdW is close kin to rev-vdW-DF2, so their agreement shows little, and RPBE has no dispersion, so it binds large fragments too weakly. A star marks what is adsorbed. Each fragment is alone in its cell on a clean face, where a film that grows is crowded and rough. Energies are electronic, with no zero-point energy unless they say so. The slab is Nb27Si60, with its lowest 45 atoms held, in a cell of 1.53 nm² by 25 Å, with a dipole correction. Its k-mesh is 2×2 shifted for structures and 3×3 shifted for energies, which are extrapolated from a Gaussian smearing of 0.2 eV. Each energy had a search for lower electronic states. rev-vdW-DF2's also tested for a magnet, and the other methods have spin only where it found one. Free molecules and solids were relaxed in rev-vdW-DF2 too, in cells and meshes of their own, and each method has one cutoff for them and the slab. Atoms count as bonded within 1.22 times the sum of their covalent radii plus 0.1 Å, and hollows of different stacking aren't told apart. Wavenumbers are with the slab held still, so by the reduced mass the stretch of a bond to one of its atoms is too low, by up to about half where that atom is much the lighter.", "search": "The learned potential PET-MAD relaxed 112 starts, which were made by docking it at random sites. It then tried 64 changes to the lowest. Another learned potential relaxed 144 more starts. DFT relaxed 5 of the proposed structures.", "known_errors": ["Against 9 binding energies of H, O and small molecules on Ru, Rh and Ir, derived from measurements, the mean absolute error was 0.33 eV (29% of the mean size) in rev-vdW-DF2, 0.49 (43%) in r²SCAN+rVV10, 0.33 (29%) in optB88-vdW and 0.29 (25%) in RPBE. In rev-vdW-DF2, all of them were too strong. RPBE's error is mostly that of NH₃ and two alkanes, which it binds too weakly or not at all. In rev-vdW-DF2, 7 differences between them of over 0.2 eV (0.61 on average) were 25% off, and 100% had the right sign. So rev-vdW-DF2 missed our pass mark (0.2 eV and 25%, with differences under 50% off and 85% right in sign). Trends between faces are barely tested. No measured case had a halogen, a precursor or a large ligand, or was on Mo or a compound.", "A random 75 early fragments were searched again, about three times as hard and from another seed. In rev-vdW-DF2 that found a state over 0.1 eV lower (3% of a mean formation energy) in 6 of them, by at most 0.8 eV. The larger ones among them had had about 50 to 65 starts on PET-MAD, where later ones have 112."], "first_starts_that_became_something_else_on_PET-MAD": {"SiCH3* + Br*": 25}, "formation_energy_eV": {"reaction": "CH4(g) + SiH4(g) + HBr(g) → SiBrCH3* + 3 H2(g)", "rev-vdW-DF2": -1.27, "r²SCAN+rVV10": -1.33, "optB88-vdW": -1.24, "RPBE": -0.44, "range": "0.89 eV, 83% of their mean size (0.09 eV without RPBE)", "signs": "agree"}, "in_rev-vdW-DF2": {"bonded": "Si to 1 Nb and 2 Si; Br to 1 Nb", "bonds_to_the_slab_Å": {"Si5–Si(s)": [2.33, 2.37], "Si5–Nb(s)": [3.18], "Br6–Nb(s)": [3.19]}, "own_bonds_Å": {"C1–H2": 1.1, "C1–H3": 1.1, "C1–H4": 1.1, "C1–Si5": 1.88, "Si5–Br6": 2.34}, "bader_charge_e": -0.13, "bader_charges_e": {"C1": -0.71, "H2": 0.04, "H3": 0.04, "H4": 0.03, "Si5": 1.12, "Br6": -0.64}, "work_function_eV": {"clean": 4.98, "with_it": 4.65}, "d_band_centre_of_the_bonded_atoms_when_clean_eV": 0.61, "largest_move_of_a_slab_atom_Å": 0.17, "wavenumbers_cm-1": "38 43 63 93 139 146 231 278 316 683 742 757 1214 1391 1391 2941 3028 3030", "poses_and_their_eV_above_it_on_the_structures_mesh": [["Si to 1 Nb and 2 Si; Br to 1 Nb", 0.0], ["Si to 1 Nb and 1 Si; Br to 1 Nb", 0.01], ["Si to 1 Nb and 1 Si; Br to 1 Nb", 0.06], ["Si to 1 Nb and 1 Si", 0.12]], "structure_Å": "C1 0.00 0.00 3.03; H2 -0.67 0.71 3.54; H3 0.17 -0.87 3.68; H4 0.96 0.49 2.83; Si5 -0.76 -0.56 1.41; Br6 -2.83 -1.49 1.98; Nb(s) -2.24 -1.73 -1.15; Si(s) -1.25 0.85 -0.38; Si(s) 0.12 -2.24 -0.01"}, "run_times": ["a search for a fragment's poses with the learned potential PET-MAD (93 atoms): 405 s on 16 vCPUs (AMD EPYC).", "relaxations with a learned potential, and not DFT (93 atoms): 24 s on one shared H100.", "rev-vdW-DF2 relaxation of a slab, 6 runs (87 to 93 atoms): 33 to 254 s each on 16 vCPUs (AMD EPYC, Intel Xeon).", "rev-vdW-DF2 single point on a slab, with a search for lower electronic states, 4 runs (87 to 93 atoms): 16 to 539 s each on 16 vCPUs (AMD EPYC, Intel Xeon).", "r²SCAN+rVV10 single point on a slab, with a search for lower electronic states, 2 runs (87 to 93 atoms): 89 to 117 s each on 16 vCPUs (AMD EPYC).", "optB88-vdW single point on a slab, with a search for lower electronic states, 2 runs (87 to 93 atoms): 48 to 134 s each on 16 vCPUs (AMD EPYC, Intel Xeon).", "RPBE single point on a slab, with a search for lower electronic states, 2 runs (87 to 93 atoms): 24 to 31 s each on 16 vCPUs (AMD EPYC).", "rev-vdW-DF2 force constants of an adsorbate by finite differences in the DFT code (93 atoms): 944 s on 16 vCPUs (Intel Xeon)."]}